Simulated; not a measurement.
{"material": "amorphous Ta₆₅Al₂₇Ti₈ oxide", "nominal_atomic_percent": {"Al": 8.46, "O": 68.65, "Ta": 20.38, "Ti": 2.51}, "how_its_cells_were_made": "The learned potential PET-MAD-S 1.6 cooled 6 melts of about 100 atoms (starting temperature 3800 to 4400 K) at 84 to 98 K/ps, with its pressure corrected to DFT's, to 45% of their starting temperature, and then to 300 K in a few ps. VASP, in r²SCAN+rVV10 without spin, then relaxed each glass's atoms and volume at 0 K. Springs kept the hot anions from pairing. So fast a quench leaves more disorder than a real glass has, and the composition may really crystallise or unmix.", "cell": "Number 6 of 6. One cell's values scatter about the glass's.", "atoms_in_the_cell": {"Al": 9, "O": 70, "Ta": 21, "Ti": 2}, "structure": {"method": "A learned potential's quench, last relaxed in r²SCAN+rVV10 by our DFT code.", "cubic_cell_side_angstrom": 11.052, "positions_angstrom": {"Al": [[10.69, 10.97, 6.65], [6.16, 2.85, 8.39], [7.89, 9.65, 2.03], [1.48, 2.62, 6.64], [2.94, 2.86, 9.04], [6.42, 9.96, 4.35], [5.96, 0.37, 1.29], [8.42, 3.72, 10.23], [6.84, 9.21, 10.46]], "O": [[1.14, 6.05, 9.28], [4.63, 3.1, 9.27], [7.52, 5.49, 5.4], [6.2, 2.05, 1.56], [1.61, 5.19, 4.22], [9.13, 0.54, 7.17], [9.05, 8.17, 1.4], [0.58, 10.18, 7.87], [7.16, 9.74, 8.69], [6.47, 10.63, 2.76], [4.73, 9.57, 4.53], [4.72, 6.02, 8.64], [0.3, 4.21, 10.67], [6.71, 3.92, 9.87], [4.28, 0.25, 0.8], [3.82, 5.74, 6.32], [2.47, 1.46, 7.82], [0.07, 1.58, 6.37], [2.86, 7.76, 8.27], [2.92, 4.57, 9.91], [0.34, 2.38, 2.95], [9.3, 2.53, 0.27], [5.42, 6.55, 4.82], [2.34, 10.45, 5.97], [10.52, 10.06, 5.19], [4.69, 4.16, 0.99], [7.87, 7.83, 10.08], [10.68, 8.08, 3.43], [1.63, 6.91, 1.78], [8.67, 2.67, 3.01], [7.88, 5.59, 2.48], [1.9, 4.28, 1.58], [6.82, 10.85, 5.79], [4.2, 9.95, 7.8], [7.23, 10.58, 0.38], [10.92, 6.61, 0.18], [3.81, 4.45, 3.56], [8.78, 5.38, 10.86], [0.26, 0.98, 0.79], [3.43, 2.14, 2.73], [2.27, 3.85, 7.68], [7.44, 5.99, 7.9], [6.31, 3.62, 3.81], [8.6, 3.09, 5.76], [9.81, 7.03, 8.49], [2.54, 7.81, 4.52], [11.0, 3.95, 6.58], [5.72, 1.17, 7.96], [0.79, 9.46, 0.9], [6.0, 7.79, 7.19], [9.46, 4.12, 8.77], [10.77, 1.88, 8.85], [8.58, 8.76, 6.63], [2.19, 2.69, 5.08], [6.61, 8.29, 1.3], [2.14, 2.11, 10.38], [9.97, 4.81, 4.08], [5.89, 3.94, 7.01], [7.87, 2.16, 8.31], [1.36, 6.22, 6.71], [6.09, 6.16, 0.22], [2.44, 10.46, 9.93], [7.89, 8.95, 3.88], [4.35, 6.94, 2.63], [3.6, 6.39, 0.04], [2.37, 10.52, 2.86], [9.19, 10.94, 2.29], [3.45, 8.86, 1.03], [10.08, 6.93, 5.68], [5.19, 8.6, 10.17]], "Ta": [[2.37, 10.65, 8.05], [8.09, 7.7, 8.16], [5.98, 5.72, 6.56], [7.84, 6.62, 0.96], [9.56, 2.6, 7.29], [7.22, 0.21, 7.52], [0.06, 7.97, 1.59], [1.73, 5.61, 0.31], [4.64, 8.26, 8.42], [2.63, 5.78, 7.98], [5.04, 3.15, 2.5], [2.91, 9.64, 4.42], [3.67, 6.2, 4.31], [1.99, 3.28, 3.34], [9.5, 8.57, 4.9], [0.31, 2.31, 10.52], [0.14, 5.44, 5.41], [4.91, 4.83, 10.29], [8.14, 4.21, 4.15], [2.63, 10.45, 0.84], [9.82, 1.6, 2.01]], "Ti": [[4.74, 7.53, 1.03], [10.38, 5.68, 9.56]]}}, "density": {"method": "The volume that VASP's r²SCAN+rVV10 gave after the learned potential's quench.", "known_error": "It was 4% from the measured density (root mean square) in 45 oxide glasses and dense films.", "g_per_cm3": 6.47}, "thermal_conductivity": {"method": "Calculated by the harmonic theory of Allen and Feldman, in r²SCAN+rVV10 without spin, by our plane-wave PAW DFT code. That relaxed the cell's atoms again at its volume, to 0.003 eV/Å, and found its force constants by perturbation theory, at 500 eV and Γ. They were interpolated to 4×4×4 wavevectors, with the long-ranged forces of the Born charges. A mode's diffusivity sums its couplings to the others by the heat flux, and we gave that sum's delta function a Gaussian's standard deviation of 1.2 meV, which is four spacings of the lower half of the modes. The modes have Bose–Einstein statistics, and the structure is frozen at every temperature. Anharmonicity, the long free paths of sound waves, any electrons' heat and a film's interfaces are left out.", "known_error": "It usually reads low, and it failed its check on films. For about 55 bulk oxide glasses at room temperature, it gave a median 0.8 of the measured value, and 0.65 to 1.1 for eight in ten. About a quarter of those were measured as diffusivities, which we multiplied by our own heat capacities. For 19 oxide and nitride films the median was 0.8 too, but that range was 0.5 to 1.6, and it predicted the changes between one laboratory's films no better than assuming none. In–Zn and In–Ga–Zn oxides read 0.45 to 0.75, and no oxide of Hf or Zr could be checked. Other temperatures are nearly unchecked, and the cold values can be much lower still, as Si₃N₄'s was at 100 K.", "at_300_k_w_per_m_k": 0.733, "along_x_y_and_z_at_300_k_w_per_m_k": [0.783, 0.624, 0.792], "by_temperature_w_per_m_k": {"100 K": 0.361, "150 K": 0.498, "200 K": 0.6, "250 K": 0.676, "300 K": 0.733, "400 K": 0.809, "500 K": 0.855, "600 K": 0.883}}, "dielectric_response": {"method": "Perturbation theory in r²SCAN+rVV10 by our DFT code, on a shifted 2×2×2 mesh, with the ions' part from the harmonic modes at Γ. One soft mode can dominate that part in a cell.", "known_error": "These weren't themselves checked against measurements. In 356 oxide cells both constants were a median 2% above those of a method in VASP, whose static constant erred by about 25% against measured oxides. That one was 1.6 to 1.8 times too high for five of nine films with much La or Zr, and only 0.4 to 0.6 of the four highest measured constants, those of Nb₂O₅, SrTa₂O₆, LaLuO₃ and a bismuth borate.", "electronic_dielectric_constant": 3.96, "static_dielectric_constant": 16.6, "mean_born_charges_e": {"Al": 3.22, "O": -2.31, "Ta": 5.84, "Ti": 5.16}}, "run_times": ["r²SCAN+rVV10 relaxation, perturbation theory with a field and Allen–Feldman sums in our DFT code (102 atoms): 517 s on 16 vCPUs (AMD EPYC)."]}